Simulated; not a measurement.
{"formula": "Y3Zn7Ga4", "space_group": "C2/m", "property": "orbital make-up of the electronic states", "method": {"name": "r²SCAN, with Löwdin's projections of the states", "program": "our DFT code", "known_error": "In our tests on 61 crystals, our DFT code and VASP agreed within 0.05 eV on a centre and 1 point on a share nine times in ten, but another choice of orbitals often changes a share by 10 to 60% of itself, and typically moves a centre by 0.1 eV, or by 0.3 for an early metal's d and 0.7 for a metal's p."}, "notes": ["Our DFT code projects the states on free atoms' orbitals, made orthogonal by Löwdin's method, and our own script averages over energy, so counts and shares are approximate.", "A shell's centre is the mean energy of the middle 80% of its filled states, over all its element's atoms, and its marks are the means around their 10% and 90% points. Its count includes its share of the bonds, so a formally empty shell has one too.", "In our tests against measurement (in arXiv:1505.05245 and arXiv:2007.11150), r²SCAN put the d states of Zn and Cd 1.6 to 3.2 eV too high.", "Energies are from the Fermi level, and states are counted down to −17 eV. A shell may have gaps between its marks, so its centre is a mean and needn't be a level. Weight in a distant band can pull a mark far out, and the centre too.", "Densities of states are of both spins, and are converged to about 5%, except beside narrow peaks and in dips. Those at the Fermi level are averaged over about 0.1 eV, so beside a steep edge they take in its tail.", "The rest of the states lies in shells that aren't named, such as most elements' outer s, or in no orbital, as between the atoms. Most metals' empty p shells aren't projected on, so their neighbours' counts and shares take in part of that weight.", "The d shell of Y is wide enough to take in part of the neighbours' states, so its weight in the filled states and at the Fermi level can be too high."], "values": {"filled_shells": {"Y 4d": {"electrons_per_atom": 2.5, "centre_eV": -2.45, "lower_mark_eV": -7.1, "upper_mark_eV": -0.4}, "Zn 3d": {"electrons_per_atom": 9.9, "centre_eV": -7.7, "lower_mark_eV": -8.1, "upper_mark_eV": -7.3}, "Ga 4s": {"electrons_per_atom": 1.4, "centre_eV": -6.86, "lower_mark_eV": -9.3, "upper_mark_eV": -2.8}, "Ga 4p": {"electrons_per_atom": 3.1, "centre_eV": -2.88, "lower_mark_eV": -7.1, "upper_mark_eV": -0.8}}, "states_at_the_fermi_level_per_eV_per_atom": 0.25, "mean_states_per_eV_per_atom_in_ranges_from_the_fermi_level": {"−1.5 to 0 eV": 0.41, "−0.3 to 0 eV": 0.26, "0 to 0.3 eV": 0.29, "0 to 1.5 eV": 0.3}, "shares_at_the_fermi_level_percent": {"Y 4d": 50, "Ga 4p": 24, "Ga 4s": 3, "Zn 3d": 2, "the rest": 22}, "states_at_the_fermi_level_per_eV_per_atom_of_its_element": {"Y 4d": 0.59, "Zn 3d": 0.01, "Ga 4s": 0.023, "Ga 4p": 0.21}}, "structure": {"cell": {"a": 15.62, "b": 4.21, "c": 9.422, "beta": 126.86}, "sites": [["Y", "2a", 0, 0, 0], ["Y", "4i", 0.3015, 0, 0.3013], ["Zn", "2c", 0, 0, 0.5], ["Zn", "4i", 0.1445, 0, 0.4225], ["Zn", "4i", 0.3434, 0, 0.9805], ["Zn", "4i", 0.4981, 0, 0.6914], ["Ga", "4i", 0.1402, 0, 0.86], ["Ga", "4i", 0.3451, 0, 0.7167]], "relaxed_in": "r²SCAN", "starting_structure": "a calculated one from the Alexandria database"}, "ground_state": {"method": "r²SCAN", "program": "our DFT code", "energy_above_hull_meV_per_atom": 18, "magnetic_order": "none"}, "notes_on_the_results": {"notes": ["Within 1.5 eV of the Fermi level the density of states, per eV and atom and averaged over about 0.1 eV, is highest (0.61) at −1.25 eV. It stays above half of that from −2.68 to −0.43 eV, which reaches beyond those 1.5 eV. Within 1.5 eV of the Fermi level it is lowest (0.24) at +1.00 eV."]}, "run_times": {"this_property": ["Our DFT code, r²SCAN single point with density of states (14 atoms, 9×9×9 k-mesh, 17×17×17 k-mesh for the density of states): 3.4 min on 16 vCPUs (AMD EPYC)."]}}